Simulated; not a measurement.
{"formula": "Cs2CeSe2Cl2", "space_group": "I4/mmm", "property": "refractive index and optical absorption", "method": {"name": "r²SCAN+rVV10 by independent particles, moved to HSE06's gap, without excitons, local fields, phonons or spin–orbit coupling", "program": "dft", "known_error": "In our tests on 54 crystals with direct gaps over 1.2 eV, it missed the refractive index measured below the gap by 3% on average, while Abbe numbers were about a quarter too high, and absorption near the edge was often only half the measured."}, "notes": ["The onsets share the error of HSE06's gap. In our three tests on gaps that end in an empty f level, HSE06 without spin–orbit coupling lay 0 to 1.1 eV above the measured optical gap.", "Coordinates of k are in the reciprocal axes of the conventional cell."], "caution": "Some of these results are doubtful; see the notes after them.", "structure": {"cell": {"a": 5.538, "c": 17.344}, "sites": [["Cs", "4e", 0, 0, 0.3573], ["Ce", "2a", 0, 0, 0], ["Se", "4c", 0, 0.5, 0], ["Cl", "4e", 0, 0, 0.1586]], "relaxed_in": "r²SCAN+rVV10", "starting_structure": "a calculated one from the Alexandria database"}, "values": {"refractive_index_at_long_wavelengths": 2.25, "electronic_permittivity": 5.08, "refractive_index_at_589_nm": 2.41, "refractive_index_at_589_nm_by_polarisation": {"across c": 2.6, "along c": 1.96}, "birefringence_at_long_wavelengths": 0.596, "birefringence_at_589_nm": 0.637, "abbe_number": null, "onset_of_direct_absorption_at_1_per_μm_eV": 1.13, "onset_above_band_gap_eV": 0.13, "onset_of_direct_absorption_at_10_per_μm_eV": 2.35, "direct_absorption_at_589_nm_per_μm": 3.9, "efficiency_of_an_ideal_solar_cell_0.5_μm_thick_by_direct_absorption_percent": 28.6}, "ground_state": {"method": "r²SCAN+rVV10", "program": "dft", "energy_above_hull_meV_per_atom": 97, "magnetic_order": "none"}, "notes_on_the_results": {"notes": ["Every transition is moved up by 0.62 eV, which makes the least direct gap 0.99 eV, as in HSE06. That is also its band gap.", "The transition across r²SCAN+rVV10's least direct gap, at the zone-boundary point k = (0.5, 0.5, 0), is forbidden or nearly so: its Kane energy 2|p|²/m is under 0.01 eV. No transition at that point up to 3.0 eV higher has a mean Kane energy of 1 eV.", "Some polarisation reaches 1 per μm at 1.12 eV, and at 2.32 eV all of them do, a spread of 1.20 eV. By axis, it is first reached at 1.12 eV across c and 2.32 eV along c.", "Up to 8 eV, the mean ε₂, smoothed by 0.1 eV, has peaks of 2.7 at 1.3 eV, 4.4 at 2.5 eV, 4.0 at 3.0 eV and 3.4 at 5.0 eV.", "Light of 589 nm lies above the direct gap, so the index there is the real part of a complex one, which we haven't tested and which can change fast with the wavelength. The mean index doesn't rise from 656 nm to 486, where it is 2.20 and 1.76, so it has no Abbe number.", "Sunlight (AM1.5G) offers 48.6 mA/cm² above the band gap of 0.99 eV, of which a film 500 nm thick on a mirror, with no reflection at its front, absorbs 44.3. With only the radiative loss of a perfect absorber with that gap, a film's efficiency would be 28.6%. That is as uncertain as the absorption near the edge.", "The shift exceeds the gap that it corrects, so the strength of the absorption near the edge is uncertain. r²SCAN+rVV10 misplaces the f levels of Ce, so the transitions from or to them are unreliable.", "Spin–orbit coupling, which is left out, narrows the least direct gap by 0.22 eV, and may move the onsets by as much. The absorption at 589 nm could then be much stronger.", "The remaining notes are on the crystal's structure and ground state.", "In r²SCAN+rVV10, a gap as narrow as this crystal's is often half the real one, or less."]}, "run_times": {"this_property": ["HSE06 single point with band energies (7 atoms, 75 k-points, bands at 4 k-points): 66 s on 16 vCPUs (AMD EPYC).", "HSE06 single point (7 atoms, 75 k-points): 46 s on 16 vCPUs (Intel Xeon).", "r²SCAN+rVV10 single point with independent-particle optics (7 atoms, 147 k-points, 96 bands, k·p interpolation between the k-points): 50 s on 4 vCPUs (Intel Xeon).", "r²SCAN+rVV10 single point with independent-particle optics (7 atoms, 147 k-points, 1 k-point for the optics, 23 empty bands): 52 s on 4 vCPUs (Intel Xeon).", "Together these used 37 vCPU-minutes."]}}